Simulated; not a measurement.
{"title": "The residual resistivity of NiSi (MnP type) with Co on sites of Ni, 12.0 for each 100 of all its sites, which is 24% of its Ni sites", "composition, at.%": {"Ni": 38.0, "Si": 50.0, "Co": 12.0}, "the perfect crystal": "NiSi (MnP type), Pnma (62)", "series": ["The residual resistivity of NiSi (MnP type) with Co on sites of Ni", "The residual resistivity of NiSi (MnP type) with defects, about 12 for each 100 of all the crystal's sites", "The residual resistivity of silicides with Co on sites of the other element, about 12 for each 100 of all the crystal's sites"], "method": "The Kubo–Greenwood formula, summed by our own script on the levels and velocities of plane-wave PAW DFT in VASP 6.6.1, in r²SCAN, PBEsol and LDA, all on structures that PBEsol relaxed at 400 eV on 2×2×2 k-points. Each method has one self-consistent run on each cell, on 8 other inequivalent k-points, at 400 eV, with a Gaussian smearing of 0.1 eV and the PBE PAW datasets Si, Co and Ni. These cells have no spin, since PBEsol, begun with parallel moments, had kept none over 0.15 μB by the end of its relaxation, though its iterations can lose weak ones. A periodic cell conducts perfectly by itself, so each one's conductivity, as a mean over directions, was summed with an added scattering rate η of 0.1 to 0.5 eV (a Lorentzian's half width), and fitted to 1/(ρ + aη) + cη. The result is the cells' mean ρ, and the extrapolation is our own. The atoms are at rest, so it leaves out phonons, as well as grain boundaries, surfaces, spin–orbit coupling and localisation beyond the cell.", "structures found by": "Three supercells of different shapes each had 96 Ni and 96 Si sites. In each, 23 random Ni atoms were replaced by Co. Each cell was shaken and relaxed on the learned potential PET-MAD, and PBEsol then relaxed its atoms and its cell. The disorder is frozen in, and wasn't annealed. We didn't calculate whether the crystal would hold so much, or would hold it in this form, so a real film may instead have other defects, clusters or a second phase.", "our tests": "We compared about 680 of our results with about 3 defects for each 100 sites, in PBEsol, with the dilute limit by another method and program, which they needn't match exactly. In hosts with ample carriers, about 530 defects with no spin gave a median of 0.99 times that limit, with four fifths between 0.78 and 1.22 times, and all between 0.3 and 2.5. Another 70 weak scatterers, whose limit is under 5 µΩ·cm, gave 0.8 to 2.3 times, and 34 that were run with spin 0.2 to 1.9. In semimetals and other hosts with few carriers, 46 gave 0.1 to 3.3 times. That leaves out the cases that we call unresolved and ten whose guests lay in another place, and no larger amount was compared. The functionals share these errors, so their spread is no bound on them.", "lab check": "This method narrowly passed its lab check on crystals. r²SCAN (or PBEsol, for three with moments) was off by a factor of 1.32 on average, where our limit for passing is 1.35, against the measured residual resistivities of 21 crystals with 2 to 26% of vacancies or solutes. It gave 0.6 to 1.3 times the measured value, but 3.5 times for one nitride whose perfect crystal is unstable. It put in the right order all ten pairs that differ only in amount, and whose measured values differ by over 20%. None had interstitials or exchanged atoms, and none was of NiAl, TiN, Ru, Mo, Rh or Ir.", "doubts": ["Some of these results are doubtful; see the notes after them."], "results": {"r²SCAN": {"the residual resistivity, in µΩ·cm": 29.9, "the same from each cell alone, µΩ·cm": [16.8, 46.0, 26.9], "the same from η of 0.2 to 0.6 eV, µΩ·cm": 35.2, "the same for the perfect crystal, which should give zero, µΩ·cm": 0.9, "states at the Fermi level, per eV and atom": 0.26, "the perfect crystal's states there": 0.26}, "PBEsol": {"the residual resistivity, in µΩ·cm": 26.9, "the same from each cell alone, µΩ·cm": [15.3, 39.4, 25.8], "the same from η of 0.2 to 0.6 eV, µΩ·cm": 31.9, "the same for the perfect crystal, which should give zero, µΩ·cm": 1.0, "states at the Fermi level, per eV and atom": 0.28, "the perfect crystal's states there": 0.27}, "LDA": {"the residual resistivity, in µΩ·cm": 26.1, "the same from each cell alone, µΩ·cm": [14.9, 37.7, 25.6], "the same from η of 0.2 to 0.6 eV, µΩ·cm": 31.1, "the same for the perfect crystal, which should give zero, µΩ·cm": 0.9, "states at the Fermi level, per eV and atom": 0.28, "the perfect crystal's states there": 0.27}}, "the methods' range, as % of their mean": 14, "the resistivity over the number of defects for each 100 of all the sites, µΩ·cm": {"r²SCAN": 2.5, "PBEsol": 2.2, "LDA": 2.2}, "each element's rough share of the states at the Fermi level within the atoms' spheres, in r²SCAN, %": {"Ni": 55, "Si": 15, "Co": 30}, "the relaxed cells, in PBEsol": {"density, g/cm³": 6.16, "the perfect crystal's density, g/cm³": 6.09, "swelling over the perfect crystal with as many sites, % by volume (unsure by 0.5 points or more)": -1.1, "the largest principal strain of any cell against the perfect crystal, at equal volumes, % (unsure by up to 2 points)": 2.2, "rms move of the atoms from their sites, Å": 0.04, "shortest and typical distance from an atom of the first element to the nearest of the second, Å": {"Co–Co": [2.66, 2.7], "Co–Ni": [2.63, 2.66], "Co–Si": [2.22, 2.24], "Ni–Ni": [2.62, 2.65], "Ni–Si": [2.24, 2.26], "Si–Si": [2.53, 2.62]}}, "the first cell": {"vectors, Å": [[0.0, 6.482, -11.24], [-10.285, -6.479, -5.618], [-10.285, 6.48, 5.619]], "atoms, Å": [["Si", -14.5, 0.81, -5.16], ["Si", -13.78, 2.41, -2.34], ["Si", -11.27, 2.42, -0.45], ["Si", -11.95, 0.8, -3.22], ["Si", -14.47, 0.82, 0.46], ["Si", -13.77, 8.91, -7.98], ["Si", -11.26, 8.93, -6.09], ["Si", -11.94, 7.3, -8.9], ["Si", -14.5, 4.02, -10.76], ["Si", -13.83, 5.67, -7.97], ["Si", -11.23, 5.65, -6.07], ["Si", -11.97, 4.04, -8.85], ["Si", -14.48, 4.04, -5.2], ["Si", -13.8, 5.68, -2.37], ["Si", -11.18, 5.65, -0.48], ["Si", -11.91, 4.06, -3.25], ["Si", -14.47, 4.04, 0.47], ["Si", -3.48, -0.81, -2.34], ["Si", -11.23, 12.12, -6.08], ["Si", -11.97, 4.03, 2.39], ["Si", -14.54, 7.31, -5.17], ["Si", -3.51, 2.43, -7.99], ["Si", -11.2, 8.91, -0.39], ["Si", -11.92, 7.28, -3.24], ["Si", -9.34, -2.44, -5.18], ["Si", -8.64, -0.81, -2.37], ["Si", -6.04, 5.68, -11.66], ["Si", -6.78, -2.41, -3.28], ["Si", -9.37, 0.8, -10.77], ["Si", -8.66, 2.41, -7.98], ["Si", -6.09, 2.43, -6.02], ["Si", -6.74, 0.85, -8.91], ["Si", -9.38, 0.84, -5.22], ["Si", -8.64, 2.44, -2.39], ["Si", -6.1, 2.43, -0.44], ["Si", -6.77, 0.85, -3.26], ["Si", -9.33, 0.83, 0.48], ["Si", -8.62, 8.9, -8.01], ["Si", -6.08, 8.91, -6.01], ["Si", -6.78, 7.28, -8.91], ["Si", -9.36, 4.07, -10.83], ["Si", -8.65, 5.67, -7.99], ["Si", -6.05, 5.67, -6.07], ["Si", -6.76, 4.05, -8.88], ["Si", -9.33, 4.03, -5.14], ["Si", -8.66, 5.65, -2.35], ["Si", -6.09, 5.66, -0.42], ["Si", -6.78, 4.01, -3.3], ["Si", -9.35, 4.04, 0.42], ["Si", -8.63, 5.66, 3.23], ["Si", -16.32, 5.66, -11.65], ["Si", -6.81, 4.05, 2.35], ["Si", -9.35, 7.31, -5.18], ["Si", -8.62, 8.91, -2.39], ["Si", -16.37, 2.42, -6.06], ["Si", -6.77, 7.32, -3.26], ["Si", -9.35, 7.27, 0.5], ["Si", -18.92, 2.44, -2.34], ["Si", -16.39, 2.46, -0.46], ["Si", -17.08, 0.78, -3.28], ["Si", -9.33, 10.51, -5.16], ["Si", -18.93, 5.67, -7.97], ["Si", -16.35, 5.7, -6.1], ["Si", -17.05, 4.04, -8.92], ["Si", -4.2, 0.84, -5.16], ["Si", -3.5, 2.44, -2.41], ["Si", -11.21, -4.06, -6.01], ["Si", -1.61, 0.85, -3.28], ["Si", -4.22, 0.81, 0.47], ["Si", -13.77, 2.43, -13.62], ["Si", -11.25, 2.44, -11.68], ["Si", -11.91, 0.85, -14.51], ["Si", -4.2, 4.06, -10.79], ["Si", -3.53, 5.68, -8.0], ["Si", -11.18, -0.81, -11.66], ["Si", -1.64, 4.06, -8.88], ["Si", -4.2, 4.01, -5.16], ["Si", -13.78, -0.82, -7.98], ["Si", -11.2, -0.78, -6.1], ["Si", -11.9, -2.44, -8.91], ["Si", -14.46, -2.46, -5.18], ["Si", -13.79, -0.81, -2.36], ["Si", -11.23, 5.7, -11.7], ["Si", -11.93, -2.46, -3.29], ["Si", -14.49, 0.85, -10.77], ["Si", -13.77, 2.44, -8.02], ["Si", -11.24, 2.45, -6.1], ["Si", -11.89, 0.81, -8.9], ["Si", -9.37, -5.66, -5.16], ["Si", -8.66, 2.44, -13.63], ["Si", -6.03, 2.43, -11.66], ["Si", -17.01, 7.26, -8.86], ["Si", -9.36, -2.42, -10.77], ["Si", -8.68, -0.79, -7.99], ["Si", -6.07, -0.83, -6.07], ["Si", -17.1, 4.06, -3.22], ["Co", -12.83, 0.78, -1.08], ["Co", -15.38, 7.32, -7.34], ["Co", -12.89, 2.44, 1.08], ["Co", -12.82, 4.06, -6.69], ["Co", -12.83, 10.54, -6.68], ["Co", -10.26, 0.84, -7.36], ["Co", -5.17, 2.47, -9.5], ["Co", -7.77, 2.4, -4.55], ["Co", -5.18, 2.43, -3.88], ["Co", -7.76, 2.44, 1.07], ["Co", -5.18, 5.66, -9.5], ["Co", -10.25, 4.01, -1.73], ["Co", -7.76, 5.64, 1.07], ["Co", -7.76, 8.9, -4.54], ["Co", -15.47, 2.43, -9.5], ["Co", -15.46, 5.66, -9.51], ["Co", -2.6, 2.43, -4.55], ["Co", -10.29, -4.04, -9.5], ["Co", -12.91, -4.07, -4.55], ["Co", -10.31, -4.03, -3.89], ["Co", -10.32, -0.82, -9.51], ["Co", -12.89, 2.43, -10.16], ["Co", -7.68, -2.39, -6.69], ["Ni", -15.41, 0.82, -1.75], ["Ni", -12.89, 2.43, -4.55], ["Ni", -10.35, 2.41, -3.88], ["Ni", -10.34, 2.45, 1.75], ["Ni", -12.82, 7.27, -6.67], ["Ni", -15.41, 4.03, -7.36], ["Ni", -12.9, 5.65, -10.17], ["Ni", -10.34, 5.66, -9.49], ["Ni", -15.37, 4.04, -1.75], ["Ni", -12.91, 5.68, -4.55], ["Ni", -10.32, 5.68, -3.88], ["Ni", -12.83, 4.08, -1.07], ["Ni", -5.1, 4.06, -13.0], ["Ni", -12.87, 5.68, 1.05], ["Ni", -10.35, 5.63, 1.75], ["Ni", -5.11, 0.82, -7.36], ["Ni", -12.9, 8.89, -4.55], ["Ni", -10.34, 8.91, -3.87], ["Ni", -12.81, 7.29, -1.07], ["Ni", -10.26, 4.07, -13.0], ["Ni", -7.76, -0.77, -4.56], ["Ni", -5.16, -0.8, -3.87], ["Ni", -7.65, 4.05, -12.31], ["Ni", -7.77, 2.45, -10.19], ["Ni", -7.66, 0.8, -6.7], ["Ni", -10.24, 0.83, -1.74], ["Ni", -7.68, 0.8, -1.07], ["Ni", -10.27, 7.3, -7.37], ["Ni", -5.19, 2.44, 1.75], ["Ni", -7.67, 7.28, -6.69], ["Ni", -10.24, 4.06, -7.37], ["Ni", -7.76, 5.65, -10.19], ["Ni", -7.68, 4.06, -6.69], ["Ni", -7.75, 5.69, -4.56], ["Ni", -5.18, 5.66, -3.87], ["Ni", -7.67, 4.05, -1.08], ["Ni", -10.24, 10.52, -7.37], ["Ni", -15.46, -0.83, -3.87], ["Ni", -7.66, 10.54, -6.68], ["Ni", -10.24, 7.32, -1.74], ["Ni", -7.69, 7.28, -1.06], ["Ni", -10.24, 7.28, 3.88], ["Ni", -18.04, 2.44, -4.55], ["Ni", -15.48, 2.45, -3.86], ["Ni", -17.95, 0.78, -1.05], ["Ni", -10.24, 10.5, -1.75], ["Ni", -18.05, 5.69, -10.17], ["Ni", -17.96, 4.05, -6.67], ["Ni", -5.1, 0.82, -1.74], ["Ni", -2.53, 0.83, -1.06], ["Ni", -5.11, 7.32, -7.37], ["Ni", -12.82, 0.78, -12.31], ["Ni", -5.1, 4.03, -7.35], ["Ni", -2.6, 5.7, -10.17], ["Ni", -10.33, -0.82, -15.1], ["Ni", -2.52, 4.07, -6.69], ["Ni", -5.11, 4.05, -1.75], ["Ni", -12.91, -0.81, -10.18], ["Ni", -12.79, -2.45, -6.69], ["Ni", -15.4, 4.02, -12.99], ["Ni", -12.89, -0.81, -4.57], ["Ni", -10.34, -0.8, -3.88], ["Ni", -12.84, 4.07, -12.31], ["Ni", -15.38, 0.8, -7.36], ["Ni", -10.32, 2.47, -9.5], ["Ni", -12.83, 0.82, -6.69], ["Ni", -10.24, 0.82, -12.98], ["Ni", -7.74, -4.08, -4.55], ["Ni", -15.47, 2.44, 1.75], ["Ni", -7.68, 0.84, -12.3], ["Ni", -10.25, -2.45, -7.36], ["Ni", -7.73, -0.8, -10.19], ["Ni", -15.48, 5.64, -3.87]]}, "notes_on_the_results": {"doubts": ["In r²SCAN, PBEsol and LDA the cells differ so much that the value is over 15% unsure."]}, "run_times": ["relaxations with the learned potential PET-MAD, and not DFT, 4 runs (192 atoms): 27 to 44 s each on 4 vCPUs (AMD EPYC, Intel Xeon).", "PBEsol test for moments, in VASP, 4 runs (192 atoms): 892 to 1,603 s each on 32 vCPUs (AMD EPYC).", "PBEsol relaxation, in VASP, 4 runs (192 atoms): 1,299 to 2,659 s each on 32 vCPUs (AMD EPYC).", "r²SCAN single point with optical matrix elements, in VASP, 6 runs (192 atoms): 1,381 to 2,907 s each on 32 vCPUs (AMD EPYC, Intel Xeon).", "PBEsol single point with optical matrix elements, in VASP, 6 runs (192 atoms): 1,241 to 1,924 s each on 32 vCPUs (AMD EPYC, Intel Xeon).", "LDA single point with optical matrix elements, in VASP, 6 runs (192 atoms): 884 to 2,125 s each on 32 vCPUs (AMD EPYC, Intel Xeon)."]}